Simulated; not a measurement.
{"subject": "Diffusion of one Zn adatom on α-quartz SiO₂(0001) with 9.7 geminal silanols per nm²", "series": ["Adatoms on α-quartz SiO₂(0001) with 9.7 geminal silanols per nm², in which the adatom changes"], "substrate": "The cell has H₂₈O₈₄Si₃₅ and one adatom, in 12.88 × 12.88 Å at 120°, and is 24.8 Å high. The slab was cut from the bulk crystal, with five planes of Si. Its lowest layers are held at the bulk's places, and their cut bonds are capped with OH. Its top was annealed with the learned potential PET-MAD-S 1.6, and r²SCAN+rVV10 then chose among several forms. Its lattice constants are r²SCAN+rVV10's. The clean slab was relaxed in each semilocal method, also from one random shake, which found nothing lower by over 0.02 eV.", "method": {"r²SCAN+rVV10": "Plane-wave PAW in the DFT code, with a cutoff of 570 eV (the middle of a smooth one), 2 × 2 k-points centred on Γ, Gaussian smearing of 0.01 eV extrapolated to zero, and a dipole correction. Spin is collinear, with a free moment. Each site and saddle is converged to 0.03 eV/Å on DFT's own forces, and each saddle's DFT curvature along its path is negative or nearly zero, unless a doubt says otherwise. Forces had an SCF tolerance of 1e-6 eV an atom, which is looser than the default. Each energy had the default, and the program's search for lower electronic states.", "rev-vdW-DF2": "Converged in the same way in the same cell, with a cutoff of 510 eV. Its points began at r²SCAN+rVV10's, and it had no search of its own for other sites or paths.", "PBEsol": "Converged in the same way in the same cell, with a cutoff of 510 eV. Its points began at r²SCAN+rVV10's, and it had no search of its own for other sites or paths.", "HSE06+D3(BJ)": "Single points on r²SCAN+rVV10's structures, at 510 eV, with the search for lower electronic states. D3 has its published weights, under which its coefficients can jump along a path, so the barriers are HSE06's without it. Only each route's highest saddle was repeated.", "search": "The learned potential PET-MAD-S v1.6.0, corrected to this case's 67 r²SCAN+rVV10 points, proposed the structures. From 14 unlike places it found 1 site and traced 6 paths between sites. Exchange with the surface's atoms isn't covered. Every energy here is DFT's, but which sites a saddle joins, and the stability of each point in other directions, rest on that corrected potential. Two uncorrected potentials also relaxed starts on and between the surface's caps. DFT tried 4 proposals of theirs, which gave no site under the lowest until then. Routes that stop at a minimum beneath the surface weren't sought.", "left_out": "The energies have no zero-point or thermal part, and no spin–orbit coupling. The cell is neutral, and the surface has no defects but those named."}, "known_errors": ["Against 87 measured barriers on flat faces, mostly of metals, r²SCAN+rVV10's median error is 26% (0.08 eV), more often too high than too low, which misses our mark of 20%. Between cases that share an adatom or a substrate and differ by over 0.1 eV, it has the right order in 169 of 186 pairs, with a mean error of 47% of the mean difference. The measurements have errors too, and those of different laboratories sometimes differ severalfold. Only 9 of them aren't on metals (Ge(001), Si(001), TiO2(110), graphene), and there the median error is 31% (0.09 eV), or 26% in PBEsol.", "Against 26 measured adsorption energies of metal atoms, nearly all on metals, r²SCAN+rVV10's median error is 26% (0.53 eV; always guessing the measured median gives 15%), and it binds too strongly in 21. That misses our mark of 10%.", "A harder search from other starts, begun on another potential, was made for 19 random cases of this sort (4 slower ones, on the less symmetric faces above all, had not ended, and may do worse). It changed 1 of 18 barriers by over 0.03 eV (+0.12 eV), and 3 more had a value in only one of the searches. Rearranged structures are only met by chance, and it met one over 0.1 eV below the usual search's lowest in 4 of those cases. In one its lowest site was 0.1 eV (3%) lower.", "Thicker or wider slabs of this sort weren't tried with an adatom."], "meanings": "An adsorption energy is from the clean slab and the free atom, and is negative where the atom binds. A barrier for hopping is the highest saddle on the lowest route that was found from the adatom's lowest site to a copy of it, less that site's energy. A structure counts as rearranged, and not as a site, if an atom of the slab has left its place, or if the adatom lies over 2 Å below where it would touch the slab from above (by covalent radii). The capping O isn't counted in that height, so a site may lie between the caps or under them. At a site no such O has come off the slab. Hydrogen isn't counted in that height, and at a site the hydrogens may have turned, and one may have left its atom, by up to 4.2 Å.", "doubts": ["Some of these results are doubtful; see the notes after them."], "energies_eV": {"barrier for hopping, in the easiest direction": {"r²SCAN+rVV10": 0.066, "rev-vdW-DF2": 0.035, "PBEsol": 0.022}, "adsorption energy at the search's lowest site, which is only metastable": {"r²SCAN+rVV10": -0.147, "rev-vdW-DF2": -0.11, "PBEsol": -0.043, "HSE06+D3(BJ)": -0.221}, "adsorption energy in a structure with a surface bond to H opened": {"r²SCAN+rVV10": -1.012, "rev-vdW-DF2": -0.518, "PBEsol": -0.705}}, "not_found": ["HSE06 has no barrier for hopping in the easiest direction, as it puts the saddle's structure 0.018 eV below the site's."], "agreement_between_methods": ["The barrier for hopping spans 0.044 eV among these 3 methods, or 107% of their mean size.", "The adsorption energy spans 0.178 eV among these 4 methods, or 137% of their mean size.", "The adsorption energy in a structure with a surface bond to H opened spans 0.494 eV among these 3 methods, or 66% of their mean size.", "They agree on the sign of each energy that more than one of them gives."], "rates_per_second": {"about": "At 25, 100, 250 and 400 °C, for crossing one copy of that saddle from the site that its barrier counts from, by transition-state theory with no tunnelling or recrossing. The prefactors haven't been checked against measurements, and an error of 0.1 eV in a barrier changes a rate 49-fold at 25 °C and 5.6-fold at 400 °C.", "hopping, in the easiest direction": {"prefactor": "6.2e12, 7.8e12, 1.1e13, 1.4e13 (assumed to be kT/h, so these rates may be tenfold off or more)", "note": "The barrier is under 3 kT from 25 °C in r²SCAN+rVV10, rev-vdW-DF2 and PBEsol. The motion is then no longer by separate hops, and the rate is only a scale.", "r²SCAN+rVV10": "4.8e11, 1.0e12, 2.5e12, 4.5e12", "rev-vdW-DF2": "1.6e12, 2.6e12, 5.0e12, 7.7e12", "PBEsol": "2.6e12, 3.9e12, 6.7e12, 9.6e12", "fastest_over_slowest": "5.5, 3.9, 2.7, 2.1"}}, "routes_in_r²SCAN+rVV10": {"barrier for hopping, in the easiest direction": "Routes of this height span the whole plane. On the corrected potential one of them has 1 move, of 4.9 Å, and advances by (3.7, 3.2) Å."}, "sites_and_saddles_in_r²SCAN+rVV10": {"lowest site": {"nearest_neighbours_A": "1 H at 3.32, 1 H at 3.35, 1 H at 3.38, 1 O at 3.50, 1 H at 3.51, 1 O at 3.66, 1 O at 3.67, 1 O at 3.77, 2 O at 3.80, 1 O at 3.81, 1 Si at 3.93, 1 Si at 4.21", "height_over_the_clean_slab's_outermost_atom_A": 2.25, "most_displaced_atom_of_the_slab_but_any_H_that_keeps_its_bond": "O, by 0.01 Å", "adatom's_Bader_charge_e": 0.04, "adatom's_Hirshfeld_moment_muB": 0.0, "highest_filled_and_lowest_empty_level_at_the_sampled_k_points_from_the_vacuum_eV": {"r²SCAN+rVV10": [-6.2, -1.9], "HSE06+D3(BJ)": [-6.28, -1.62]}, "atoms_around_the_adatom_A": "Zn 0.00 0.00 0.00; H 2.32 -0.33 -2.35; H 0.12 2.48 -2.24; H 1.04 -2.30 -2.25; O -2.63 -0.51 -2.26; H -2.28 1.26 -2.36; O 1.07 2.68 -2.25; O 1.99 -2.10 -2.25; O 2.73 0.53 -2.54; O -0.44 -0.50 -3.74; O -0.95 -2.66 -2.55; O -1.87 2.12 -2.54; Si -1.69 -1.41 -3.26"}, "saddle of the hop": {"energy_over_the_lowest_site_eV": 0.066, "nearest_neighbours_A": "1 O at 3.49, 1 O at 3.50, 1 H at 3.65, 1 H at 3.88, 1 H at 3.92, 1 Si at 4.07", "height_over_the_clean_slab's_outermost_atom_A": 3.03, "most_displaced_atom_of_the_slab_but_any_H_that_keeps_its_bond": "O, by 0.01 Å", "adatom's_Bader_charge_e": 0.02, "adatom's_Hirshfeld_moment_muB": 0.0, "highest_filled_and_lowest_empty_level_at_the_sampled_k_points_from_the_vacuum_eV": {"r²SCAN+rVV10": [-6.13, -1.97], "HSE06+D3(BJ)": [-6.21, -1.69]}, "adatom's_rough_share_of_the_motion_along_the_path": 0.99, "atoms_around_the_adatom_A": "Zn 0.00 0.00 0.00; O -1.24 1.16 -3.04; O 0.42 -0.99 -3.33; H 0.01 -1.86 -3.14; H -2.20 0.96 -3.04; H 2.41 -0.63 -3.03; Si -0.31 0.26 -4.05"}, "structure with a surface bond to H opened": {"found": "Apart from the search, by a relaxation that began with the atom inside such a bond. Here one O–H bond has gone from 0.97 to 3.25 Å, with that H 1.50 Å from the adatom. Any other method relaxed this structure.", "nearest_neighbours_A": "1 H at 1.50, 1 O at 1.84", "height_over_the_clean_slab's_outermost_atom_A": 1.11, "most_displaced_atom_of_the_slab_but_any_H_that_keeps_its_bond": "H, by 2.73 Å, with its neighbours 1 Zn at 1.50 Å", "adatom's_Hirshfeld_moment_muB": 0.0, "atoms_around_the_adatom_A": "Zn 0.00 0.00 0.00; H -0.58 -0.51 1.28; O 1.34 0.63 -1.09; O -1.74 0.03 -1.38; H -2.18 -0.85 -1.27; Si 2.23 -0.25 -2.09; H 1.67 2.32 -1.25; Si -2.42 1.32 -2.14; O -1.14 2.19 -2.60; O -0.22 -2.54 -2.58; O 2.98 -1.52 -1.40; O -2.42 -2.55 -1.15; O 1.34 -0.64 -3.40; H 2.57 -2.39 -1.24; O 2.05 3.22 -1.40; O -3.33 2.21 -1.13"}}, "clean_surface": {"band_edges_on_a_Γ_centred_3x3_mesh_from_the_vacuum_eV": {"r²SCAN+rVV10": [-8.37, -1.91], "HSE06+D3(BJ)": [-9.29, -1.64]}, "the_same_at_the_k_points_of_the_adatom's_runs,_which_can_miss_the_edges": {"r²SCAN+rVV10": [-8.36, -1.91], "HSE06+D3(BJ)": [-9.28, -1.64]}}, "free_atom": {"moment_muB": {"r²SCAN+rVV10": 0.0, "rev-vdW-DF2": 0.0, "PBEsol": 0.0, "HSE06+D3(BJ)": 0.0}}, "notes_on_the_results": {"doubts": ["The search's lowest site opens no bond of the surface's caps. A separate start, with the atom inside one of the surface's bonds to H, ended with one O–H bond open, 0.86 eV lower in r²SCAN+rVV10. So any barriers are those of a metastable adatom, and the barrier to that reaction wasn't calculated.", "The search in r²SCAN+rVV10 ended with a site or path that DFT hadn't converged and that might change a barrier."]}, "run_times": ["r²SCAN+rVV10 relaxation of a clean slab (147 atoms): 150 s on 16 vCPUs (AMD EPYC).", "search for sites and paths on the learned potential PET-MAD-S v1.6.0 (148 atoms): 276 s on 16 vCPUs (Intel Xeon).", "r²SCAN+rVV10 single points that steer the search in the DFT code, 22 runs (148 atoms): 59 to 395 s each on 16 vCPUs (AMD EPYC, AMD EPYC 9755, Intel Xeon, Intel Xeon 6975P-C).", "search for sites and paths on the learned potential PET-MAD-S v1.6.0, corrected to the DFT points so far, 8 runs (148 atoms): 198 to 1,700 s each on 16 vCPUs (AMD EPYC, Intel Xeon).", "r²SCAN+rVV10 points that settle a minimum, and its search for lower states, in the DFT code, 6 runs (148 atoms): 548 to 1,778 s each on 16 vCPUs (AMD EPYC, Intel Xeon).", "r²SCAN+rVV10 points that settle a saddle, and its search for lower states, in the DFT code, 7 runs (148 atoms): 262 to 1,806 s each on 16 vCPUs (AMD EPYC, Intel Xeon).", "search for sites between the caps, on the learned potential PET-MAD-S v1.6.0 (148 atoms): 266 s on 16 vCPUs (AMD EPYC).", "search for sites between the caps, on the learned potential PET-OMat-S v1.0.0 (148 atoms): 150 s on 16 vCPUs (AMD EPYC).", "r²SCAN+rVV10 single point of a clean slab, with the search for lower states, in the DFT code (147 atoms): 100 s on 16 vCPUs (AMD EPYC).", "r²SCAN+rVV10 states of a free atom in the DFT code (1 atoms): 24 s on 8 vCPUs (AMD EPYC).", "r²SCAN+rVV10 single point of a clean slab, for its band edges, in the DFT code (147 atoms): 8 s on one H200.", "rev-vdW-DF2 relaxation of a clean slab, 2 runs (147 atoms): 79 to 175 s each on 16 vCPUs (AMD EPYC).", "rev-vdW-DF2 points that settle a minimum, and its search for lower states, in the DFT code (148 atoms): 31 s on one H100.", "PBEsol relaxation of a clean slab, 2 runs (147 atoms): 68 to 172 s each on 16 vCPUs (AMD EPYC).", "PBEsol points that settle a minimum, and its search for lower states, in the DFT code, 15 runs (148 atoms): 26 to 85 s each on one H100.", "r²SCAN+rVV10 single points for the adatom's vibrations in the DFT code, 3 runs (148 atoms): 202 to 207 s each on 16 vCPUs (AMD EPYC 9755).", "rev-vdW-DF2 single point of a clean slab, with the search for lower states, in the DFT code (147 atoms): 112 s on 16 vCPUs (AMD EPYC).", "rev-vdW-DF2 states of a free atom in the DFT code (1 atoms): 20 s on 8 vCPUs (AMD EPYC).", "rev-vdW-DF2 points that settle a minimum, and its search for lower states, in the DFT code (148 atoms): 609 s on 16 vCPUs (Intel Xeon).", "rev-vdW-DF2 points that settle a saddle, and its search for lower states, in the DFT code, 2 runs (148 atoms): 240 to 541 s each on 16 vCPUs (AMD EPYC, Intel Xeon).", "PBEsol single point of a clean slab, with the search for lower states, in the DFT code (147 atoms): 172 s on 16 vCPUs (AMD EPYC).", "PBEsol states of a free atom in the DFT code (1 atoms): 13 s on 8 vCPUs (AMD EPYC).", "PBEsol points that settle a minimum, and its search for lower states, in the DFT code, 7 runs (148 atoms): 167 to 711 s each on 16 vCPUs (AMD EPYC, Intel Xeon, Intel Xeon 6975P-C).", "PBEsol points that settle a saddle, and its search for lower states, in the DFT code, 47 runs (148 atoms): 169 to 3,230 s each on 16 vCPUs (AMD EPYC, AMD EPYC 9755, Intel Xeon, Intel Xeon 6975P-C).", "PBEsol single points that steer the search in the DFT code, 43 runs (148 atoms): 31 to 260 s each on 16 vCPUs (AMD EPYC, AMD EPYC 9755, Intel Xeon, Intel Xeon 6975P-C).", "search for sites and paths on the learned potential PET-OMAD-S v1.0.0, corrected to the DFT points so far, 19 runs (148 atoms): 643 to 1,993 s each on 16 vCPUs (AMD EPYC, Intel Xeon).", "PBEsol single points that steer the search in the DFT code (148 atoms): 11 s on one H100.", "PBEsol points that settle a saddle, and its search for lower states, in the DFT code, 14 runs (148 atoms): 34 to 280 s each on one H100.", "HSE06+D3(BJ) single point of a clean slab, with the search for lower states, in the DFT code (147 atoms): 44 s on one H100.", "HSE06+D3(BJ) states of a free atom in the DFT code (1 atoms): 50 s on 8 vCPUs (AMD EPYC).", "HSE06+D3(BJ) single point of a clean slab, for its band edges, in the DFT code (147 atoms): 13 s on one H100.", "HSE06+D3(BJ) single points, with the search for lower states, in the DFT code, 2 runs (148 atoms): 74 s each on one H100.", "r²SCAN+rVV10 points that settle a saddle, and its search for lower states, in the DFT code (148 atoms): 118 s on one H100.", "r²SCAN+rVV10 single points for the adatom's vibrations in the DFT code (148 atoms): 26 s on one H100.", "rev-vdW-DF2 points that settle a saddle, and its search for lower states, in the DFT code (148 atoms): 44 s on one H100."]}